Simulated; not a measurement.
{"formula": "TiMnIr6", "space_group": "P4/mmm", "property": "relaxed structure and formation energy", "method": {"name": "r²SCAN", "program": "dft", "known_error": "On magnetic metals in our tests, it missed measured formation enthalpies by 0.08 eV per atom and volumes by 2% on average. Its competing phases and elements may have used any of our builds. Put on one zero, their energies agreed within 0.13 meV per atom in nine of ten, but about one magnetic run in fifty ended in another state."}, "notes": ["A learned potential took the relaxation's first steps, and DFT finished it. No distortion of lower symmetry was looked for, except any that an order of spins or orbitals brings, so the crystal may be unstable against one.", "The values with spin–orbit coupling rest on a further run, with no atom moved and the spins started along c. All the others leave it out.", "The hull is built from a list of measured and predicted phases of these elements, in the same method. Most of those were relaxed by a learned potential and then loosely by DFT, which in a few left the potential's cell as it was.", "In our tests the cohesive energies of 22 transition metals missed by 0.4 eV per atom on average, and a compound carries its elements' errors in proportion.", "The states at the Fermi level are averaged over about 0.1 eV.", "A label such as Ir1 counts that element's sites, in the structure's order.", "The formation energy is relative to ω-Ti (lower in r²SCAN than its usual form), antiferromagnetic δ-Mn (lower in r²SCAN than its usual form) and fcc Ir.", "Our list of phases has no other structure of this formula, so none was compared.", "r²SCAN can give a metal moments that are too large, or that the real one lacks, and can choose the wrong order."], "structure": {"cell": {"a": 5.43, "c": 3.832}, "sites": [["Ti", "1a", 0, 0, 0], ["Mn", "1c", 0.5, 0.5, 0], ["Ir", "2f", 0, 0.5, 0], ["Ir", "4k", 0.2526, 0.2526, 0.5]], "relaxed_in": "r²SCAN", "before_relaxation": {"source": "a calculated one from the Alexandria database", "space_group": "P4/mmm", "cell": {"a": 5.459, "c": 3.843}, "sites": [["Ti", "1a", 0, 0, 0], ["Mn", "1c", 0.5, 0.5, 0], ["Ir", "2f", 0, 0.5, 0], ["Ir", "4k", 0.2531, 0.2531, 0.5]]}}, "values": {"formation_energy_eV_per_atom": -0.498, "energy_above_hull_meV_per_atom": 20, "cohesive_energy_eV_per_atom": 6.83, "band_gap_eV": 0.0, "states_at_fermi_level_per_eV_per_atom": 0.8, "unenhanced_sommerfeld_coefficient_mJ_per_K2_per_mol_of_atoms": 1.88, "density_g_per_cm3": 18.46, "volume_Å3_per_atom": 14.13, "magnetic_order": "antiferromagnetic", "kind_of_order_is_decided_in_this_method": true, "net_moment_μB_per_formula_unit": 0.0, "formation_energy_with_spin_orbit_eV_per_atom": -0.499, "band_gap_with_spin_orbit_eV": 0.0, "states_at_fermi_level_with_spin_orbit_per_eV_per_atom": 0.84, "dimensions_of_bonding": 3, "is_polar": false, "nearest_neighbours_Å": {"Ir–Ir": 2.69, "Mn–Ir": 2.7, "Ti–Ir": 2.72}, "neighbours": {"Ti": "12 Ir (4 at 2.72 and 8 at 2.73 Å) [cuboctahedron]", "Mn": "12 Ir (8 at 2.70 and 4 at 2.72 Å) [cuboctahedron]", "Ir1": "8 Ir at 2.71 Å, 2 Ti at 2.72 Å and 2 Mn at 2.72 Å [cuboctahedron]", "Ir2": "8 Ir (2 at 2.69, 4 at 2.71 and 2 at 2.74 Å), 2 Mn at 2.70 Å and 2 Ti at 2.73 Å [cuboctahedron]"}, "shortest_distances_of_other_pairs_Å": {"Ti–Ti": 3.83, "Mn–Mn": 3.83, "Ti–Mn": 3.84}, "lowest_mixture_of_other_formulas": [{"formula": "TiIr7", "space_group": "Fm-3m", "share_of_atoms": 0.5, "formation_energy_eV_per_atom": -0.409, "structure_is_from": "Alexandria"}, {"formula": "MnIr", "space_group": "P4/mmm", "share_of_atoms": 0.25, "formation_energy_eV_per_atom": -0.471, "structure_is_by_analogy": true}, {"formula": "TiIr3", "space_group": "Pm-3m", "share_of_atoms": 0.25, "formation_energy_eV_per_atom": -0.782, "structure_is_from": "the Materials Project"}], "energy_above_that_mixture_meV_per_atom": 20}, "run_times": {"relaxation_and_ground_state": ["The learned potential PET-OMat, first guess at the structure, which DFT may not use (8 atoms): 16 s on 4 vCPUs (AMD EPYC).", "r²SCAN single point, 7 runs (spin-polarised): from 7 s (8 atoms, 72 k-points) to 30 s (16 atoms, 192 k-points, light settings) on 4 vCPUs (AMD EPYC), summing to 2.2 min.", "r²SCAN single point, 3 runs (16 atoms, spin-polarised): from 13 s (192 k-points, light settings) to 18 s (400 k-points) on 16 vCPUs (AMD EPYC), summing to 47 s.", "r²SCAN relaxation, 4 runs (spin-polarised): from 11 s (8 atoms, 320 k-points, 5 steps) to 28 s (16 atoms, 400 k-points, 4 steps) on 16 vCPUs (AMD EPYC), summing to 70 s.", "r²SCAN single point with band energies (16 atoms, 400 k-points, bands at 119 k-points, spin-polarised): 34 s on 16 vCPUs (AMD EPYC).", "r²SCAN single point with density of states (16 atoms, 108 k-points, 864-point k-mesh for the density of states, spin-polarised): 24 s on 16 vCPUs (AMD EPYC).", "r²SCAN+SOC single point with density of states (16 atoms, 108 k-points, 864-point k-mesh for the density of states): 77 s on 16 vCPUs (AMD EPYC).", "Together these used 77 vCPU-minutes."]}}